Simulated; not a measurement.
{"series": "The residual resistivity of Mo (bcc) with Ar on sites of Mo", "what_changes": "their number", "about": "These values are gathered from the members' own records, and the series may have further members that aren't given here. A pair of members is compared in the methods that have both. The methods disagree on it if two put it in opposite orders, each by more than any stated margin, and it's otherwise too close to tell if one is within that margin. Signs are counted likewise. A percentage is null where the mean size is within the margin. Agreement between methods doesn't show that they're right.", "quantities": [{"quantity": "the residual resistivity, in µΩ·cm", "methods_and_checks": ["The Kubo–Greenwood formula on plane-wave DFT in VASP, with our own extrapolation from an added scattering rate η to none, in three random supercells of about 200 sites, with their atoms at rest after relaxations by a learned potential and then PBEsol. The cells' scatter leaves a value unsure by several per cent or more, in all the methods alike, so close members' order is unsure. We didn't calculate whether a crystal would hold so much disorder. We compared about 680 of our results with about 3 defects for each 100 sites, in PBEsol, with the dilute limit by another method and program, which they needn't match exactly. In hosts with ample carriers, about 530 defects with no spin gave a median of 0.99 times that limit, with four fifths between 0.78 and 1.22 times, and all between 0.3 and 2.5. Another 70 weak scatterers, whose limit is under 5 µΩ·cm, gave 0.8 to 2.3 times, and 34 that were run with spin 0.2 to 1.9. In semimetals and other hosts with few carriers, 46 gave 0.1 to 3.3 times. That leaves out the cases that we call unresolved and ten whose guests lay in another place, and no larger amount was compared. The functionals share these errors, so their spread is no bound on them. This method narrowly passed its lab check on crystals. r²SCAN (or PBEsol, for three with moments) was off by a factor of 1.32 on average, where our limit for passing is 1.35, against the measured residual resistivities of 21 crystals with 2 to 26% of vacancies or solutes. It gave 0.6 to 1.3 times the measured value, but 3.5 times for one nitride whose perfect crystal is unstable. It put in the right order all ten pairs that differ only in amount, and whose measured values differ by over 20%. None had interstitials or exchanged atoms, and none was of NiAl, TiN, Ru, Mo, Rh or Ir."], "members": [{"member": "3.0 for each 100 of all its sites", "r²SCAN": 27.3, "PBEsol": 25.7, "LDA": 25.0}, {"member": "6.0 for each 100 of all its sites", "r²SCAN": 51.6, "PBEsol": 48.6, "LDA": 47.6}], "agreement": {"margin": 2.0, "all methods": {"on_each_member's_sign": {"agree": 2, "disagree": 0}, "on_each_pair's_order": {"agree": 1, "disagree": 0}}, "PBEsol against r²SCAN": {"on_each_member's_sign": {"agree": 2, "disagree": 0}, "on_each_pair's_order": {"agree": 1, "disagree": 0}, "mean_difference": -2.3, "mean_absolute_difference_as_percent_of_the_mean_size": 5.8, "mean_absolute_difference_in_changes_between_members_as_percent_of_their_mean_size": 5.8}, "LDA against r²SCAN": {"on_each_member's_sign": {"agree": 2, "disagree": 0}, "on_each_pair's_order": {"agree": 1, "disagree": 0}, "mean_difference": -3.15, "mean_absolute_difference_as_percent_of_the_mean_size": 8.0, "mean_absolute_difference_in_changes_between_members_as_percent_of_their_mean_size": 7.0}}}]}